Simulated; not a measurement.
{"formula": "Sc2Zr3C4", "space_group": "C2/m", "property": "magnetic ground state among collinear orders", "method": {"name": "r²SCAN", "program": "dft", "known_error": "On metals with no moment on V to Ni or in an f shell in our tests, it told rightly whether a magnet has a net moment or is an antiferromagnet in 4 of 7, gave moments to 7 of 18 that have no magnetic order, and made weak magnets' moments several times too large. Its competing phases and elements may have used any of our builds. Put on one zero, their energies agreed within 0.13 meV per atom in nine of ten, but about one magnetic run in fifty ended in another state."}, "notes": ["The moments are spins alone, and a site's is that within a sphere whose radius is about 0.4 of its atom's shortest bond."], "caution": "Some of these results are doubtful; see the notes after them.", "structure": {"cell": {"a": 11.087, "b": 3.333, "c": 8.25, "beta": 120.56}, "sites": [["Sc", "4i", 0.3881, 0, 0.6112], ["Zr", "2a", 0, 0, 0], ["Zr", "4i", 0.2039, 0, 0.8094], ["C", "4i", 0.2059, 0, 0.301], ["C", "4i", 0.3988, 0, 0.0995]], "relaxed_in": "r²SCAN", "starting_structure": "a calculated one from the Alexandria database"}, "values": {"magnetic_order": "ferromagnetic", "kind_of_order_is_decided_in_this_method": false, "net_moment_μB_per_formula_unit": 0.5, "magnetisation_T": 0.045, "site_moments_μB": {"Sc": 0.04}, "spin_polarisation_at_fermi_level_percent": -40, "list_of_orders": [{"order": "parallel spins", "energy_meV_per_magnetic_atom": 0}, {"order": "no moments", "energy_meV_per_magnetic_atom": 10.6}]}, "ground_state": {"method": "r²SCAN", "program": "dft", "energy_above_hull_meV_per_atom": 16}, "notes_on_the_results": {"notes": ["By their coarse meshes of k-points, the list's energies can be several meV off.", "The polarisation is averaged over about 0.1 eV, and is negative since it favours the minority spin.", "The magnetic order is undecided, since no order with opposed spins was tried. The values are for parallel spins. DFT often gives a metal weak moments that the real one lacks, so this one's may not be real.", "This is the lowest state found from two collinear starts. The list's distances and energies, per Sc, are from rougher runs with fewer k-points, on the structure relaxed from parallel spins. With the two compared states relaxed and with the full k-points, the best other state lies 11.5 meV per Sc higher. Most of the moment lies outside the spheres of the atoms that count as magnetic, so these energies aren't couplings between those atoms' spins."]}}